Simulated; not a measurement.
{"material": "amorphous SiO₂/largely crystalline HfO₂ with an oxide layer of Cs, at 3.6×10¹⁴ cations/cm²", "family": "thinner and thicker dipole layers between amorphous silica and largely crystalline hafnia", "design": {"dopant": "Cs", "codopant": null, "share": 50, "cations": 4}, "added_cations_1e14_per_cm2": {"Cs": 3.63}, "method": "Learned potentials made this structure. NEP89 quenched the two films, and PET-MAD relaxed them, and then, with every mass set to 25 u, melted the middle of the stack at 5000 K, held it at 3200 K for 4.5 ps, cooled it to 1400 K in 9 ps and then to 100 K, and relaxed it. r²SCAN at 500 eV (PAW, Γ point, dipole correction) then relaxed it for up to 12 steps, towards 0.12 eV/Å. Atoms tagged 0 stayed where the potentials put them, and those tagged 2 moved as one body. The undoped stacks' and crystalline oxides' values were calculated beforehand in the DFT code, with the same PAW files. A threshold shift is the vacuum step of a blank, which is the same stack with a layer of HfO₂, less this stack's. The blank's layer has as many cations as this one. What HSE06 adds to the blank is taken from a blank with eight. No cell was tested for whether bonds still join the silica to the hafnia.", "check_against_measurements": "At this dose the method failed its check. With La, Al and Y, mean shifts from the blank were 0.165 V off, where predicting no shift gives 0.166, though the three came out in the measured order. From the stack with no layer, which wasn't the check's zero, they were 0.05 V off. The measured values were interpolated or scaled from other doses, and the other elements and quantities are unchecked at this one. No measured shift was compared for Cs.", "limits": "There is no silicon channel, gate metal or fixed charge, and the layer was put at the interface by hand. The potentials have no explicit long-range electrostatics. PET-MAD's energies favour large dipoles more than r²SCAN's do, so it probably exaggerates differences between layers. The slab's free faces can set its gap. The melt's height is fixed by an assumed volume for each oxide, which the added thickness mostly repeats.", "note": "This is one small glass. Its step scatters from glass to glass by 0.6 to 1.2 V, depending on the layer, so only the mean of many is a prediction. A state's shares are as the DFT code divides it among the atoms, and another division would give other shares.", "zero_of_the_shifts": "The blank only adds HfO₂ to HfO₂, which should shift nothing, yet its vacuum step lies 0.21 ± 0.05 V from that of the stack with no layer, for an unknown cause. So the zero of these shifts is unsure by about that much, and those from the blank were mostly more negative than the measured ones.", "threshold_shift_of_all_cells_V": {"mean": -1.535, "standard_error": 0.116, "cells": 126, "mean_from_the_stack_with_no_layer": -1.317}, "left_out_of_the_mean_because": "the gap was under 0.2 eV", "r2SCAN": {"vacuum_step_hafnia_less_silica_eV": -0.698, "slab_gap_eV": 0.016, "highest_filled_state_shares": {"Si": 0.01, "O": 0.95, "Hf": 0.03, "Cs": 0.02}, "lowest_empty_state_shares": {"Si": 0.01, "O": 0.95, "Hf": 0.03, "Cs": 0.02}, "threshold_shift_V": -0.233, "largest_force_left_eV_per_angstrom": 0.073, "dopants": {"Cs": {"effective_coordination_number": 5.74, "oxygen_bond_angstrom": 3.149, "share_of_its_oxygens_on_Si": 0.63, "share_of_its_oxygens_on_Hf": 0.47}}, "Si_O_Si_bridges": 44, "oxygens_on_one_Si": 6, "O_O_bonds": 0}, "structure_from_the_learned_potentials": {"cell_angstrom": [10.5, 10.5, 29.0], "elements": "Si O Si O O Si Si O Si O O O O Si O Si O O O O Si O Si O O Si Si Si O O O O Si O O Si O O O Si O O O Si O Si O O O O O O O Si Si O O O O O O O Si Si Si O Si O O Si O O O Hf O O O Hf Hf O Hf O O O O O O O O O O Hf O O O Hf O O O Hf O O O O O Hf O O O Hf O Hf O Hf Hf O Hf O O O O O Hf Hf O Hf Hf O O O Hf O Hf Hf O O Hf O O O Hf O Hf Hf Cs O Cs Cs O Cs", "tags": "000011000110111111111010000111101010110101001101010011001110000000001100122111212212122122211111112122112221221221221211122211112212211221222111111111", "positions_angstrom": [[4.75, 7.036, 8.838], [2.42, 5.132, 6.092], [0.911, 1.338, 6.356], [9.968, 1.146, 5.588], [8.339, 0.645, 12.155], [7.372, 5.691, 9.494], [4.015, 5.354, 6.469], [6.361, 6.863, 9.048], [9.177, 10.267, 6.02], [10.35, 8.159, 10.117], [5.555, 0.378, 11.933], [8.077, 5.046, 8.19], [2.097, 3.651, 10.737], [4.134, 0.326, 11.07], [6.713, 4.534, 10.406], [0.374, 8.169, 11.671], [1.559, 6.25, 9.32], [10.366, 6.697, 12.203], [4.498, 0.801, 9.552], [2.183, 8.862, 9.365], [1.378, 4.603, 9.628], [4.184, 5.686, 8.078], [3.114, 8.698, 10.68], [8.884, 2.545, 8.302], [4.571, 6.675, 5.681], [6.017, 2.934, 6.444], [1.333, 4.062, 6.685], [6.939, 1.226, 11.578], [2.018, 8.166, 11.803], [8.464, 6.43, 10.425], [2.192, 3.197, 13.349], [9.097, 10.41, 7.66], [1.914, 2.504, 11.99], [2.568, 8.235, 5.7], [2.74, 7.484, 16.097], [8.727, 3.839, 7.329], [10.35, 9.583, 12.246], [7.032, 1.203, 9.947], [7.56, 3.459, 6.24], [9.52, 5.581, 11.308], [10.188, 4.301, 6.692], [6.772, 2.682, 12.201], [1.618, 2.688, 5.85], [0.97, 7.788, 9.053], [10.363, 4.674, 10.237], [9.886, 0.546, 11.641], [4.386, 8.223, 7.777], [0.424, 1.724, 12.025], [6.209, 0.022, 7.696], [9.815, 0.599, 10.028], [0.701, 8.116, 7.518], [10.209, 9.089, 5.5], [2.987, 1.293, 11.624], [3.687, 6.151, 16.096], [6.171, 10.5, 6.066], [0.667, 1.459, 7.956], [8.706, 4.538, 12.229], [4.96, 6.29, 15.204], [4.138, 7.457, 10.29], [5.818, 1.536, 5.605], [7.659, 10.104, 5.49], [1.819, 3.884, 8.207], [4.148, 8.184, 6.154], [5.887, 1.155, 8.806], [1.2, 8.951, 6.214], [4.926, 4.071, 6.052], [9.696, 1.158, 8.546], [5.078, 9.391, 5.565], [6.213, 5.127, 13.012], [7.048, 4.292, 12.026], [1.77, 10.483, 6.226], [5.759, 2.565, 8.015], [4.16, 4.31, 19.516], [4.259, 2.543, 23.085], [0.259, 9.547, 21.497], [6.667, 4.311, 19.897], [6.685, 6.044, 17.93], [5.279, 9.573, 19.331], [6.925, 7.793, 21.982], [3.99, 6.102, 17.76], [4.261, 6.042, 23.084], [3.116, 0.794, 23.507], [9.382, 4.303, 19.714], [5.558, 7.792, 23.455], [9.095, 9.416, 17.78], [0.261, 6.045, 21.497], [5.509, 9.546, 21.499], [9.382, 7.782, 19.717], [0.306, 4.293, 23.452], [8.035, 2.543, 21.694], [8.037, 6.044, 21.692], [2.667, 4.237, 18.085], [6.673, 7.778, 19.893], [1.381, 9.629, 17.891], [4.11, 0.804, 19.727], [5.28, 6.072, 19.369], [6.624, 2.712, 17.872], [1.413, 0.822, 19.876], [8.365, 4.294, 23.505], [0.057, 6.043, 19.377], [5.506, 2.544, 21.498], [3.117, 7.794, 23.506], [9.122, 2.704, 17.737], [1.393, 7.831, 19.83], [0.256, 2.542, 21.494], [9.51, 2.542, 23.082], [3.114, 4.294, 23.51], [4.148, 7.822, 19.538], [5.556, 4.292, 23.454], [9.513, 9.542, 23.085], [6.634, 0.792, 19.734], [9.51, 6.042, 23.082], [0.309, 0.794, 23.454], [7.941, 4.32, 18.3], [1.674, 4.294, 21.981], [2.787, 9.544, 21.695], [2.684, 0.81, 18.297], [5.509, 6.043, 21.497], [6.615, 9.366, 17.857], [9.425, 0.815, 19.446], [1.411, 4.251, 19.839], [8.367, 0.795, 23.509], [4.261, 9.544, 23.084], [6.924, 0.794, 21.984], [2.888, 4.708, 16.07], [10.461, 9.564, 19.328], [7.962, 7.77, 18.299], [1.464, 6.025, 17.998], [2.784, 2.544, 21.696], [2.788, 6.042, 21.695], [5.282, 2.527, 19.341], [5.557, 0.795, 23.456], [1.673, 0.793, 21.98], [2.626, 7.931, 18.082], [3.876, 2.442, 17.795], [8.036, 9.544, 21.701], [1.676, 7.793, 21.981], [1.391, 2.532, 17.843], [8.367, 7.791, 23.508], [0.308, 7.795, 23.453], [6.923, 4.293, 21.981], [9.143, 6.035, 17.816], [7.889, 0.798, 17.798], [10.481, 2.55, 19.318], [6.173, 8.972, 14.883], [3.866, 9.677, 17.799], [0.072, 3.907, 15.119], [5.339, 2.981, 15.064], [7.563, 0.813, 15.97], [3.53, 5.676, 12.802]]}, "structure_after_r2SCAN": {"cell_angstrom": [10.5, 10.5, 29.0], "elements": "Si O Si O O Si Si O Si O O O O Si O Si O O O O Si O Si O O Si Si Si O O O O Si O O Si O O O Si O O O Si O Si O O O O O O O Si Si O O O O O O O Si Si Si O Si O O Si O O O Hf O O O Hf Hf O Hf O O O O O O O O O O Hf O O O Hf O O O Hf O O O O O Hf O O O Hf O Hf O Hf Hf O Hf O O O O O Hf Hf O Hf Hf O O O Hf O Hf Hf O O Hf O O O Hf O Hf Hf Cs O Cs Cs O Cs", "tags": "000011000110111111111010000111101010110101001101010011001110000000001100122111212212122122211111112122112221221221221211122211112212211221222111111111", "positions_angstrom": [[4.75, 7.036, 8.838], [2.42, 5.132, 6.092], [0.911, 1.338, 6.356], [9.968, 1.146, 5.588], [8.335, 0.72, 12.178], [7.377, 5.701, 9.491], [4.015, 5.354, 6.469], [6.361, 6.863, 9.048], [9.177, 10.267, 6.02], [10.357, 8.19, 10.116], [5.55, 0.401, 11.948], [8.077, 5.046, 8.19], [2.104, 3.657, 10.758], [4.126, 0.34, 11.074], [6.689, 4.602, 10.459], [0.361, 8.204, 11.671], [1.543, 6.246, 9.337], [10.356, 6.731, 12.207], [4.498, 0.811, 9.56], [2.186, 8.863, 9.355], [1.37, 4.598, 9.637], [4.184, 5.686, 8.078], [3.117, 8.716, 10.67], [8.884, 2.545, 8.302], [4.571, 6.675, 5.681], [6.017, 2.934, 6.444], [1.333, 4.062, 6.685], [6.921, 1.266, 11.586], [2.005, 8.219, 11.807], [8.483, 6.443, 10.402], [2.178, 3.212, 13.393], [9.097, 10.41, 7.66], [1.917, 2.523, 12.012], [2.568, 8.235, 5.7], [2.354, 8.39, 16.383], [8.727, 3.839, 7.329], [10.324, 9.614, 12.251], [7.02, 1.23, 9.961], [7.56, 3.459, 6.24], [9.508, 5.607, 11.325], [10.188, 4.301, 6.692], [6.733, 2.72, 12.224], [1.618, 2.688, 5.85], [0.97, 7.788, 9.053], [10.366, 4.662, 10.298], [9.877, 0.58, 11.649], [4.386, 8.223, 7.777], [0.423, 1.753, 12.05], [6.209, 0.022, 7.696], [9.812, 0.626, 10.041], [0.701, 8.116, 7.518], [10.209, 9.089, 5.5], [2.989, 1.307, 11.666], [3.204, 6.997, 16.342], [6.171, 10.5, 6.066], [0.667, 1.459, 7.956], [8.644, 4.619, 12.276], [4.372, 7.118, 15.276], [4.137, 7.463, 10.294], [5.818, 1.536, 5.605], [7.659, 10.104, 5.49], [1.819, 3.884, 8.207], [4.148, 8.184, 6.154], [5.887, 1.155, 8.806], [1.2, 8.951, 6.214], [4.926, 4.071, 6.052], [9.696, 1.158, 8.546], [5.078, 9.391, 5.565], [6.136, 5.115, 13.102], [7.001, 4.33, 12.068], [1.77, 10.483, 6.226], [5.759, 2.565, 8.015], [3.762, 5.254, 19.828], [3.87, 3.488, 23.419], [-0.13, 10.491, 21.831], [6.277, 5.248, 20.193], [6.338, 6.995, 18.242], [4.894, 10.489, 19.679], [6.536, 8.738, 22.316], [3.681, 6.963, 17.957], [3.872, 6.986, 23.418], [2.727, 1.738, 23.841], [9.005, 5.243, 20.049], [5.169, 8.736, 23.789], [8.731, 10.396, 18.142], [-0.128, 6.99, 21.831], [5.12, 10.49, 21.832], [9.007, 8.731, 20.049], [-0.083, 5.238, 23.786], [7.646, 3.488, 22.028], [7.648, 6.988, 22.026], [2.283, 5.138, 18.399], [6.277, 8.725, 20.2], [1.025, 10.561, 18.215], [3.74, 1.733, 20.05], [4.907, 6.988, 19.676], [6.274, 3.606, 18.217], [1.026, 1.756, 20.193], [7.976, 5.238, 23.839], [-0.3, 6.989, 19.718], [5.117, 3.489, 21.832], [2.728, 8.739, 23.84], [8.765, 3.612, 18.091], [1.016, 8.787, 20.14], [-0.133, 3.487, 21.828], [9.122, 3.487, 23.415], [2.726, 5.238, 23.844], [3.759, 8.718, 19.811], [5.168, 5.237, 23.788], [9.124, 10.487, 23.419], [6.262, 1.728, 20.066], [9.121, 6.987, 23.416], [-0.08, 1.739, 23.788], [7.603, 5.264, 18.632], [1.285, 5.238, 22.315], [2.398, 10.489, 22.029], [2.325, 1.737, 18.636], [5.12, 6.987, 21.831], [6.258, 10.346, 18.202], [9.03, 1.757, 19.832], [1.025, 5.184, 20.128], [7.978, 1.74, 23.843], [3.872, 10.488, 23.418], [6.535, 1.738, 22.317], [2.4, 5.572, 16.336], [10.117, 10.499, 19.687], [7.602, 8.711, 18.642], [1.144, 6.986, 18.342], [2.395, 3.489, 22.03], [2.399, 6.987, 22.029], [4.898, 3.479, 19.685], [5.168, 1.74, 23.79], [1.284, 1.737, 22.314], [2.252, 8.865, 18.403], [3.521, 3.374, 18.112], [7.647, 10.488, 22.035], [1.287, 8.738, 22.314], [1.027, 3.43, 18.164], [7.978, 8.735, 23.842], [-0.081, 8.739, 23.787], [6.534, 5.238, 22.314], [8.798, 6.984, 18.171], [7.536, 1.726, 18.333], [10.127, 3.492, 19.672], [5.345, 9.903, 15.34], [3.519, 10.604, 18.099], [-0.186, 3.608, 15.194], [5.043, 3.616, 15.362], [7.221, 1.768, 16.365], [3.394, 5.777, 12.889]]}, "run_times": ["melt and quench of 2 cells with the learned potential PET-MAD, 64 runs (150 atoms): 2,106 to 4,467 s each on 4 vCPUs (AMD EPYC, Intel Xeon).", "r²SCAN relaxation, 127 runs (150 atoms): 109 to 1,030 s each on 16 vCPUs (AMD EPYC, Intel Xeon).", "HSE06 single point, 4 runs (150 atoms): 405 to 669 s each on 16 vCPUs (AMD EPYC, Intel Xeon)."]}